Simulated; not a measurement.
{"formula": "Hg3GaBr", "space_group": "C2", "property": "relaxed structure and formation energy", "method": {"name": "r²SCAN+rVV10", "program": "dft"}, "notes": ["The values with spin–orbit coupling rest on a further run, with no atom moved. All the others leave it out.", "The hull is built from a list of measured and predicted phases of these elements, in the same method. Most of those were relaxed by a learned potential and then loosely by DFT, which in a few left the potential's cell as it was.", "The states at the Fermi level are averaged over about 0.1 eV.", "A label such as Hg1 counts that element's sites, in the structure's order.", "The formation energy is relative to solid Hg, α-Ga and solid Br₂.", "Our list of phases has no other structure of this formula, so none was compared."], "caution": "Some of these results are doubtful; see the notes after them.", "values": {"formation_energy_eV_per_atom": -0.183, "energy_above_hull_meV_per_atom": 69, "cohesive_energy_eV_per_atom": 1.53, "band_gap_eV": 0.0, "states_at_fermi_level_per_eV_per_atom": 0.21, "unenhanced_sommerfeld_coefficient_mJ_per_K2_per_mol_of_atoms": 0.49, "density_g_per_cm3": 9.38, "volume_Å3_per_atom": 26.61, "magnetic_order": "none", "formation_energy_with_spin_orbit_eV_per_atom": -0.177, "band_gap_with_spin_orbit_eV": 0.0, "states_at_fermi_level_with_spin_orbit_per_eV_per_atom": 0.21, "dimensions_of_bonding": 3, "is_polar": true, "nearest_neighbours_Å": {"Ga–Br": 2.56, "Hg–Ga": 2.62}, "neighbours": {"Hg1": "1 Ga at 2.63 Å, 3 Hg (1 at 2.90, 1 at 3.01 and 1 at 3.23 Å) and 2 Br at 3.40 and 3.47 Å [1 more Br at 3.75 Å]", "Hg2": "1 Ga at 2.62 Å, 3 Hg (1 at 2.83, 1 at 3.12 and 1 at 3.31 Å) and 2 Br at 3.36 and 3.44 Å [1 more Br at 3.80 Å]", "Hg3": "2 Ga at 2.73 and 2.82 Å and 4 Hg at 3.01 to 3.31 Å", "Ga": "1 Br at 2.56 Å and 4 Hg at 2.62 to 2.82 Å", "Br": "1 Ga at 2.56 Å and 4 Hg at 3.36 to 3.47 Å"}, "lowest_mixture_of_other_formulas": [{"formula": "Hg", "share_of_atoms": 0.6}, {"formula": "GaBr2", "space_group": "C2/m", "share_of_atoms": 0.3, "formation_energy_eV_per_atom": -0.838, "structure_is_from": "Alexandria"}, {"formula": "Ga", "share_of_atoms": 0.1}], "energy_above_that_mixture_meV_per_atom": 69}, "structure": {"cell": {"a": 11.239, "b": 8.429, "c": 5.618, "beta": 89.27}, "sites": [["Hg", "4c", -0.0884, 0, 0.3144], ["Hg", "4c", -0.0855, 0.5834, 0.3175], ["Hg", "4c", 0.1574, 0.8035, 0.2585], ["Ga", "4c", 0.2654, 0.5821, 0.9739], ["Br", "4c", 0.1174, 0.2937, 0.2558]], "relaxed_in": "r²SCAN+rVV10", "before_relaxation": {"source": "a calculated one from the Alexandria database", "space_group": "C2", "cell": {"a": 12.318, "b": 8.545, "c": 6.965, "beta": 115.93}, "sites": [["Hg", "4c", 0.0011, 0, 0.2758], ["Hg", "4c", 0.0138, 0.5382, 0.2802], ["Hg", "4c", 0.185, 0.7747, 0.2021], ["Ga", "4c", 0.2488, 0.5494, 0.963], ["Br", "4c", 0.2209, 0.2731, 0.2763]]}}, "notes_on_the_results": {"notes": ["DFT reaches this structure both by itself and after a learned potential has taken the relaxation's first steps. No distortion of lower symmetry was looked for, except any that an order of spins or orbitals brings, so the crystal may be unstable against one.", "The crystal's relaxation moved far from the starting structure.", "No lower state came from starting with parallel spins.", "Its electrons could fill whole bands, but these overlap the next by at least 0.82 eV."], "on_the_method": {"known_error": "On compounds with a large volume per atom in our tests, it missed measured formation enthalpies by 0.06 eV per atom and volumes by 1.7% on average. Its competing phases and elements may have used any of our builds. Put on one zero, their energies agreed within 0.13 meV per atom in nine of ten, but about one magnetic run in fifty ended in another state."}}, "run_times": {"relaxation_and_ground_state": ["The learned potential PET-MAD, first guess at the structure, which DFT may not use (10 atoms): 14 s on 4 vCPUs (Intel Xeon).", "r²SCAN+rVV10 single point, 2 runs (10 atoms, spin-polarised): 33 s (32 k-points) and 36 s (30 k-points) on 4 vCPUs (Intel Xeon).", "r²SCAN+rVV10 single point, 4 runs (10 atoms): from 6 s (147 k-points, spin-polarised, light settings) to 25 s (360 k-points) on 16 vCPUs, summing to 60 s.", "r²SCAN+rVV10 relaxation, 4 runs (10 atoms): from 9 s (72 k-points, 7 steps) to 59 s (30 k-points, 18 steps) on 16 vCPUs, summing to 1.9 min.", "r²SCAN+rVV10 single point with band energies, 3 runs (10 atoms, 192 k-points): from 11 s (bands at 60 k-points) to 35 s (bands at 222 k-points) on 16 vCPUs, summing to 69 s.", "r²SCAN+rVV10 single point with density of states (10 atoms, 64 k-points, 512-point k-mesh for the density of states): 17 s on 16 vCPUs (Intel Xeon).", "r²SCAN+rVV10+SOC single point with density of states (10 atoms, 64 k-points, 512-point k-mesh for the density of states): 28 s on 16 vCPUs (AMD EPYC).", "Together these used 83 vCPU-minutes."]}}